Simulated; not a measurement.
{"formula": "Cd5Ga2Se8", "space_group": "I-4m2", "property": "refractive index and optical absorption", "method": {"name": "r²SCAN+rVV10 by independent particles, moved to HSE06's gap, without excitons, local fields, phonons or spin–orbit coupling", "program": "dft", "known_error": "In our tests on 54 crystals with direct gaps over 1.2 eV, it missed the refractive index measured below the gap by 3% on average, while Abbe numbers were about a quarter too high, and absorption near the edge was often only half the measured."}, "notes": ["The onsets share the error of HSE06's gap. In our tests on 150 semiconductors to which it gave 1 to 4 eV, HSE06 missed the measured gap by 0.3 eV on average, and was up to about 1 eV too narrow in ionic ones.", "The remaining notes are on the crystal's structure and ground state.", "The gap in r²SCAN+rVV10 is typically 20 to 30% too narrow, by our tests."], "caution": "Some of these results are doubtful; see the notes after them.", "structure": {"cell": {"a": 8.396, "c": 11.459}, "sites": [["Cd", "2a", 0, 0, 0], ["Cd", "8h", 0.2337, 0.7337, 0.25], ["Ga", "4f", 0, 0.5, 0.008], ["Se", "8i", 0.2449, 0, 0.6004], ["Se", "8i", 0.2652, 0, 0.1229]], "relaxed_in": "r²SCAN+rVV10", "starting_structure": "a calculated one, made by putting other elements into a structure from the Materials Project or the Crystallography Open Database and relaxing it with the learned potential PET-OMat"}, "values": {"refractive_index_at_long_wavelengths": 2.53, "electronic_permittivity": 6.4, "refractive_index_at_589_nm": 2.81, "refractive_index_at_589_nm_by_polarisation": {"across c": 2.79, "along c": 2.85}, "birefringence_at_long_wavelengths": 0.006, "birefringence_at_589_nm": 0.057, "abbe_number": null, "onset_of_direct_absorption_at_1_per_μm_eV": 1.83, "onset_above_band_gap_eV": 0.05, "onset_of_direct_absorption_at_10_per_μm_eV": 3.06, "direct_absorption_at_589_nm_per_μm": 3.5, "efficiency_of_an_ideal_solar_cell_0.5_μm_thick_by_direct_absorption_percent": 25.0}, "ground_state": {"method": "r²SCAN+rVV10", "program": "dft", "energy_above_hull_meV_per_atom": 25, "magnetic_order": "none"}, "notes_on_the_results": {"notes": ["Every transition is moved up by 0.50 eV, which makes the least direct gap 1.78 eV, as in HSE06. That is also its band gap.", "The transition across r²SCAN+rVV10's least direct gap, at Γ, is allowed: its Kane energy 2|p|²/m is 5.20 eV, as a mean over polarisations (7.8 across c and 0.00 along c). That is summed over the 2 transitions within about 0.03 eV of the lowest.", "Some polarisation reaches 1 per μm at 1.81 eV, and at 1.96 eV all of them do, a spread of 0.15 eV. By axis, it is first reached at 1.81 eV across c and 1.96 eV along c.", "Up to 9 eV, the mean ε₂, smoothed by 0.1 eV, has a peak of 9.4 at 5.6 eV.", "Light of 589 nm lies above the direct gap, so the index there is the real part of a complex one, which we haven't tested and which can change fast with the wavelength. The mean index rises by 0.0230 from 656 to 486 nm, for an Abbe number of 78.6, which doesn't count, since the crystal absorbs at or near those wavelengths.", "Sunlight (AM1.5G) offers 20.1 mA/cm² above the band gap of 1.78 eV, of which a film 500 nm thick on a mirror, with no reflection at its front, absorbs 18.4. With only the radiative loss of a perfect absorber with that gap, a film's efficiency would be 25.0%.", "Spin–orbit coupling, which is left out, narrows the least direct gap by 0.13 eV, and may move the onsets by as much."]}, "run_times": {"this_property": ["HSE06 single point with band energies (15 atoms, 75 k-points, bands at 3 k-points): 45 s on 16 vCPUs (AMD EPYC).", "r²SCAN+rVV10 single point with independent-particle optics (15 atoms, 75 k-points, 200 bands, k·p interpolation between the k-points): 46 s on 4 vCPUs (AMD EPYC).", "r²SCAN+rVV10 single point with independent-particle optics (15 atoms, 75 k-points, 1 k-point for the optics, 24 empty bands): 30 s on 4 vCPUs (AMD EPYC).", "Together these used 17 vCPU-minutes."]}}